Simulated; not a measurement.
{"title": "Diffusion of Zn through Ni₂Si, by Ni vacancies", "series": ["Guests in Ni₂Si, on the Ni site", "Zn in silicides, on a metal's site"], "method": "Plane-wave PAW DFT in our DFT code, in a neutral periodic cell of the ideal crystal, of fixed size, at 0 K, with no zero-point energy or spin–orbit coupling. The learned potential PET-OMat-S 1.0 proposed starting structures, and gives none of the values. r²SCAN relaxed them with quicker settings: a 2×2×2 k-mesh, a smearing of 0.2 eV, coarser grids, larger cores for a host's late metals, and plane waves that fade out around 390 eV. r²SCAN's energies are single points at those structures, on a 7×7×6 mesh (interpolated from a coarser one) with that cutoff at 510 eV and a search for lower electronic and magnetic states, and are extrapolated from a smearing of 0.1 eV to none. PBEsol, RPBE and optB86b-vdW gave single points on the coarse mesh, with spin only where r²SCAN has moments and with those structures stretched to each one's own lattice, and take r²SCAN's correction for the mesh. As a second code, VASP repeated r²SCAN's single points on the coarse mesh, at 600 eV and with its own PAW datasets, and takes the same correction. It's left out where its run seems to have lost the guest's moment, or didn't converge.", "search": "The potential found 50 forms and tried 110 paths between them. r²SCAN then made 33 relaxations, screened the saddles that could matter by single points, and made 16 climbing-image elastic bands, from bent starts. No saddle's vibrations were calculated. The search allows one vacancy, within 4.6 Å of the guest, and at most one host atom on a wrong site, so it leaves out clusters of vacancies. This is diffusion through the perfect lattice, while in a real film grain boundaries are often much faster.", "definitions": "The migration barrier is the highest saddle of the lowest path found on which the guest can travel without end, over the defect's lowest form. The pair has to travel as a whole, so the vacancy must also get round the guest, or leave it and come back. A binding energy is positive where the two attract. The activation energies are the highest saddle over the lone guest on its site, with and without the cost of making the vacancy, and hold at low temperature while few guests are paired. But where a vacancy costs less than the binding energy, most guests on these sites are paired in equilibrium, so the one with equilibrium vacancies counts from the pair, and equals the migration barrier. Clusters aren't allowed for. A guest that prefers another sort of site has to pay that difference too. A removed host atom goes to a reservoir at either of two limits. Each is where the host meets that pure element (face-centred cubic Ni; diamond-cubic Si) or, if that comes first, where the other element's vacancies cost nothing. Each method has its own limits, which are named as in r²SCAN. These are outer bounds, which ignore antisites, the host's other compounds and any that the guest would form. A relaxation volume is by how much the defect would swell the crystal at a fixed shape (which the bulk modulus also assumes), and directions are on the conventional cell's three axes.", "known_errors": "Against measurements, the main method's activation energies with equilibrium vacancies, taken at a pure element's chemical potential or midway between the two and not at these records' narrower limits, were 51% off on average (2.25 eV, and at worst 101% too high, for Mo in MoSi₂) for 10 cases in TiC, ZrC, NbC, NiAl, MoSi₂, TiSi₂, CoSi₂ and TiN, and 9 were too high. That misses our mark for the values. The other functionals erred alike. The cell's size and the search's limits explain a part. The rest, which wasn't tested, is probably that real samples are off stoichiometry, and diffuse by clusters of defects or along boundaries. So diffusion in a real film may be many decades faster. The barrier wasn't checked apart from the other terms. In tests, a final mesh 1.6 times as dense moved 9 barriers by 0.01 eV on average (0.4% of their size, and 0.03 eV at most), and 21 vacancies' formation energies by 0.03 eV on average (1.4% of their size, and 0.13 eV at most). Cells of twice the size moved 14 barriers by 0.09 eV on average (3.0% of their size, and 0.39 eV at most), and 12 vacancies' formation energies by 0.07 eV on average (2.3% of their size, and 0.29 eV at most). VASP in our DFT code's place moved 7 barriers by 0.01 eV on average (0.3% of their size, and 0.02 eV at most), and 4 vacancies' formation energies by 0.01 eV on average (0.3% of their size, and 0.02 eV at most). The search can miss a lower path or form. Of 53 routes that a test searched again, twice as hard and with other potentials, 4 ended with a saddle or a resting form over 0.1 eV lower, and 2 with one that much higher, by up to 23% of the barrier. Binding energies are less sure in proportion. The denser mesh moved 7 of them by 0.03 eV on average (9% of their size, and 0.06 eV at most), and the larger cells moved 10 by 0.04 eV (10%, and 0.14 eV at most).", "host": {"name": "Ni₂Si", "structure": "Co₂Si type", "space_group": "Pnma (62)", "r²SCAN lattice constants, Å": [4.93, 3.698, 7.01], "r²SCAN bulk modulus, GPa": 219, "supercell": "96 sites, at least 10.19 Å from their images", "formation energy, eV per atom": {"r²SCAN": -0.53, "PBEsol": -0.62, "RPBE": -0.51, "optB86b-vdW": -0.54, "r²SCAN in VASP": -0.52}, "r²SCAN mean Bader charges, e": {"Ni": -0.28, "Si": 0.56}, "r²SCAN chemical potentials, in eV from the pure elements'": {"Ni-rich": {"Ni": 0.0, "Si": -1.58}, "Si-rich": {"Ni": -0.79, "Si": 0.0}}}, "values": {"migration barrier, eV": {"r²SCAN": 1.22, "PBEsol": 1.3, "RPBE": 1.01, "optB86b-vdW": 1.15, "r²SCAN in VASP": 1.22}, "vacancy's formation energy, eV": {"against pure Ni": {"r²SCAN": 1.15, "PBEsol": 1.26, "RPBE": 1.13, "optB86b-vdW": 1.16, "r²SCAN in VASP": 1.16}, "Ni-rich": {"r²SCAN": 1.15, "PBEsol": 1.26, "RPBE": 1.13, "optB86b-vdW": 1.16, "r²SCAN in VASP": 1.16}, "Si-rich": {"r²SCAN": 0.36, "PBEsol": 0.32, "RPBE": 0.36, "optB86b-vdW": 0.36, "r²SCAN in VASP": 0.37}}, "activation energy with equilibrium vacancies, eV": {"Ni-rich": {"r²SCAN": 2.21, "PBEsol": 2.39, "RPBE": 1.99, "optB86b-vdW": 2.14, "r²SCAN in VASP": 2.22}, "Si-rich": {"r²SCAN": 1.42, "PBEsol": 1.45, "RPBE": 1.22, "optB86b-vdW": 1.34, "r²SCAN in VASP": 1.43}}, "binding energy of the lowest pair, eV": {"r²SCAN": 0.16, "PBEsol": 0.17, "RPBE": 0.15, "optB86b-vdW": 0.17, "r²SCAN in VASP": 0.16}, "activation energy at a fixed concentration of vacancies, eV": {"r²SCAN": 1.06, "PBEsol": 1.13, "RPBE": 0.86, "optB86b-vdW": 0.98, "r²SCAN in VASP": 1.06}, "the path's highest hop that moves the guest": {"in which": "the guest moves 2.52 Å", "its top over the lowest pair, eV": {"r²SCAN": 1.17, "PBEsol": 1.22, "RPBE": 1.0, "optB86b-vdW": 1.11, "r²SCAN in VASP": 1.17}}, "directions": "That barrier is for travel along [0 1 0] or any equivalent. A vacancy that goes further than 4.6 Å from the guest wasn't tried, and might open more directions at that barrier.", "migration barrier in all three dimensions (an upper bound), eV": {"r²SCAN": 1.4, "PBEsol": 1.5, "RPBE": 1.25, "optB86b-vdW": 1.33, "r²SCAN in VASP": 1.4}, "agreement": "r²SCAN, PBEsol, RPBE and optB86b-vdW put the migration barrier from 1.01 to 1.30 eV, a spread of 24% of r²SCAN's value."}, "rates": {"about": "Each is log₁₀ of a rate in s⁻¹, as ν exp(−E/kT) with that functional's energy. ν is 3.3 THz, the frequency in a sine-shaped well of the limiting hop's r²SCAN height, length and mass. That leaves out the entropy and the number of equivalent hops, which can add two or more decades, and an error of 0.1 eV is 0.75 decades at 400 °C.", "one pair's passages over the highest saddle": {"100 °C": {"r²SCAN": -3.9, "PBEsol": -5.0, "RPBE": -1.1, "optB86b-vdW": -3.0}, "400 °C": {"r²SCAN": 3.4, "PBEsol": 2.8, "RPBE": 5.0, "optB86b-vdW": 3.9}, "800 °C": {"r²SCAN": 6.8, "PBEsol": 6.4, "RPBE": 7.8, "optB86b-vdW": 7.1}}}, "the lowest form, in r²SCAN": {"form": "The guest is on a site of Ni, 0.13 Å from its centre. Empty site: Ni (4.7 Å from the guest).", "guest's nearest atoms' distances, Å": {"Si": [2.47, 2.47, 2.6, 2.6, 2.8, 3.17], "Ni": [2.47, 2.48, 2.5, 2.5, 2.5, 2.59, 2.59, 2.67]}, "guest's Bader charge, e": 0.36, "guest's Bader volume, Å³": 10.2, "guest's moment, μB": 0.0, "relaxation volume, Å³": -1.2, "atoms around the guest (x y z from it, Å)": "Si -1.31 -1.93 -0.82; Si -1.31 1.93 -0.82; Ni 0.67 0.00 2.38; Ni 2.43 0.00 0.48; Ni 1.31 -1.78 -1.16; Ni 1.31 1.78 -1.16; Ni -2.46 0.00 0.46; Ni -1.03 1.86 1.49; Ni -1.03 -1.86 1.49; Si 1.30 1.91 1.19; Si 1.30 -1.91 1.19; Ni -1.77 0.00 -2.00; Si 0.84 0.00 -2.67; Si -1.63 0.00 2.72"}, "the highest saddle, in r²SCAN": {"on a hop in which": "an atom of Ni moves 2.44 Å", "that atom's nearest atoms' distances, Å": {"Si": [2.2, 2.21, 2.25], "Ni": [2.52, 2.64, 2.65], "Zn": [2.7]}, "guest's nearest atoms' distances, Å": {"Si": [2.4, 2.44, 2.46, 2.47, 2.94], "Ni": [2.5, 2.52, 2.54, 2.57, 2.57, 2.58, 2.7, 2.71]}, "guest's Bader charge, e": 0.27, "guest's Bader volume, Å³": 10.6, "guest's moment, μB": 0.0, "relaxation volume, Å³": 2.9, "atoms around the guest (x y z from it, Å)": "Si 0.53 -0.06 2.34; Si 0.77 1.90 -1.32; Si -2.45 -0.08 0.25; Si 0.77 -1.92 -1.34; Ni -1.52 1.81 -0.83; Ni -0.47 -0.02 -2.48; Ni 1.53 1.79 0.96; Ni 1.56 -1.82 0.93; Ni -0.93 -1.76 1.63; Ni -1.53 -1.87 -0.89; Ni -1.50 0.78 2.10; Ni 1.98 -0.01 -1.85; Si 2.92 -0.01 0.35"}, "path": {"about": "Energies here are r²SCAN's with the quicker settings, over form A, which is the lowest with the final ones. These hops can be repeated without end, and each round advances the guest by 3.7 Å along [0 1 0] on average.", "forms": {"A": {"energy, eV": 0.0, "form": "The guest is on a site of Ni, 0.13 Å from its centre. Empty site: Ni (4.7 Å from the guest)."}, "B": {"energy, eV": 0.01, "form": "The guest is on a site of Ni, 0.13 Å from its centre. Empty site: Ni (4.5 Å from the guest)."}, "C": {"energy, eV": 0.23, "form": "The guest is on a site of Ni, 0.15 Å from its centre. Empty site: Ni (3.6 Å from the guest)."}, "D": {"energy, eV": 0.09, "form": "The guest is on a site of Ni, 0.13 Å from its centre. Empty site: Ni (2.7 Å from the guest)."}, "E": {"energy, eV": 0.13, "form": "The guest is on a site of Ni, 0.21 Å from its centre. Empty site: Ni (2.4 Å from the guest)."}, "F": {"energy, eV": 0.17, "form": "The guest is on a site of Ni, 0.2 Å from its centre. Empty site: Ni (2.6 Å from the guest)."}, "G": {"energy, eV": 0.4, "form": "The guest is on a site of Ni, 0.08 Å from its centre. Empty site: Ni (2.7 Å from the guest)."}, "H": {"energy, eV": 0.4, "form": "The guest is on a site of Ni, 0.08 Å from its centre. Empty site: Ni (3.6 Å from the guest)."}}, "hops": [{"from": "B", "to": "C", "in which": "an atom of Ni moves 2.59 Å", "top, eV": 1.18}, {"from": "C", "to": "D", "in which": "an atom of Ni moves 2.47 Å", "top, eV": 1.04}, {"from": "D", "to": "E", "in which": "an atom of Ni moves 2.2 Å", "top, eV": 1.0}, {"from": "E", "to": "F", "in which": "an atom of Ni moves 2.54 Å", "top, eV": 1.13}, {"from": "F", "to": "G", "in which": "the guest moves 2.52 Å", "top, eV": 1.17}, {"from": "G", "to": "H", "in which": "an atom of Ni moves 2.44 Å", "top, eV": 1.21}, {"from": "H", "to": "G", "in which": "an atom of Ni moves 2.44 Å", "top, eV": 1.21}, {"from": "G", "to": "F", "in which": "the guest moves 2.52 Å", "top, eV": 1.17}, {"from": "F", "to": "E", "in which": "an atom of Ni moves 2.54 Å", "top, eV": 1.13}, {"from": "E", "to": "D", "in which": "an atom of Ni moves 2.2 Å", "top, eV": 1.0}, {"from": "D", "to": "C", "in which": "an atom of Ni moves 2.47 Å", "top, eV": 1.04}, {"from": "C", "to": "B", "in which": "an atom of Ni moves 2.59 Å", "top, eV": 1.18}]}, "run_times": ["r²SCAN relaxation of the perfect supercell, in our DFT code (96 atoms): 31 s on 16 vCPUs (AMD EPYC).", "r²SCAN single points at the full cutoff, on the fine mesh with a search for lower electronic states, and on the coarse mesh, in our DFT code, 14 runs (95 to 96 atoms): 29 to 39 s each on one H100.", "single points in PBEsol, RPBE, optB86b-vdW, in our DFT code, 4 runs (95 to 96 atoms): 9 to 49 s each on one H100.", "relaxations of a reference crystal or molecule in each functional, in our DFT code, 8 runs (1 to 12 atoms): 6 to 52 s each on 8 vCPUs (AMD EPYC).", "a search for forms and paths with the learned potential PET-OMat-S 1.0, which only proposes structures (95 atoms): 523 s on 8 vCPUs (AMD EPYC).", "a stretch of the search for the lowest path, which is many r²SCAN relaxations and elastic bands, in our DFT code (95 atoms): 278 s on one H100.", "a search for single sites' forms with the learned potential PET-OMat-S 1.0, which only proposes structures, 2 runs (95 to 96 atoms): 45 to 501 s each on 4 vCPUs (AMD EPYC, Intel Xeon).", "r²SCAN relaxations of one site, in our DFT code, 2 runs (95 to 96 atoms): 108 to 171 s each on 8 vCPUs (AMD EPYC, Intel Xeon 6975P-C)."]}